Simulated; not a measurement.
{"formula": "EuZnSbF", "space_group": "P4/nmm", "property": "refractive index and optical absorption", "method": {"name": "r²SCAN by independent particles, moved to HSE06's gap, without excitons, local fields, phonons or spin–orbit coupling", "program": "dft"}, "notes": ["Optical spectrum by independent particles, in the DFT code with r²SCAN, without excitons, local fields, phonons or spin–orbit coupling. Every transition is moved up by 0.46 eV, which makes the least direct gap 0.54 eV, as in HSE06. That is also its band gap.", "The remaining notes are on the crystal's structure and ground state.", "r²SCAN can make the volume of a compound of divalent Eu 5% too small.", "r²SCAN puts europium's filled 4f states too high, so the real gap may be much wider than r²SCAN's.", "r²SCAN can choose the wrong magnetic order, or give one to a crystal that really has none."], "caution": "Some of these results are doubtful; see the notes after them.", "values": {"refractive_index_at_589_nm": null, "onset_of_direct_absorption_at_1_per_μm_eV": null}, "structure": {"origin_choice": 2, "cell": {"a": 4.271, "c": 9.325}, "sites": [["Eu", "2c", 0.25, 0.25, 0.3564], ["Zn", "2a", 0.75, 0.25, 0], ["Sb", "2c", 0.25, 0.25, 0.8188], ["F", "2b", 0.75, 0.25, 0.5]], "relaxed_in": "r²SCAN", "starting_structure": "a calculated one from the Open Quantum Materials Database"}, "ground_state": {"method": "r²SCAN", "program": "dft", "energy_above_hull_meV_per_atom": 0, "magnetic_order": "antiferromagnetic", "kind_of_order_is_decided_in_this_method": false}, "notes_on_the_results": {"notes": ["The unshifted direct gap is under 0.15 eV. The dipoles grow as one over that gap, and a shift doesn't shrink them, so the absorption near the edge can be far too high. So none of the figures in these notes is given as a value.", "The transition across r²SCAN's least direct gap is forbidden or nearly so: its Kane energy 2|p|²/m is under 0.01 eV. The first one at that point whose mean Kane energy is 1 eV or more lies 1.98 eV higher.", "Averaged over polarisations, absorption reaches 1 per μm (10⁴ cm⁻¹) at 0.62 eV, which is 0.08 eV above the band gap of 0.54 eV, and 10 per μm at 0.89 eV. At 589 nm (2.10 eV) it is 18 per μm.", "The polarisations' onsets lie close together: their spread, from where one reaches 1 per μm to where all do, is 0.03 eV.", "Up to 8 eV, the mean ε₂ has peaks of 9.5 at 0.9 eV, 5.9 at 2.0 eV, 16 at 3.5 eV and 24 at 4.6 eV.", "With the ions held, the mean permittivity is 12.60 in the static limit, for a long-wave index of 3.55 and a birefringence of 0.568. At 589 nm the mean refractive index is 3.23 (3.36 across c and 2.97 along c), with a birefringence of 0.447. That photon's energy lies above the direct gap, so the index there is the real part of a complex one, and can change fast with the wavelength. The mean index doesn't rise from 656 nm to 486, where it is 3.82 and 3.22, so it has no Abbe number.", "Sunlight (AM1.5G) offers 65.2 mA/cm² above the band gap of 0.54 eV, of which a film 500 nm thick on a mirror, with no reflection at its front, absorbs 61.1. With only the radiative loss of a perfect absorber with that gap, the film's efficiency would be 15.7%.", "The shift exceeds the gap that it corrects, so the strength of the absorption near the edge is uncertain. In a magnet one shift for all transitions is crude, and those within an ion's own shell, which colour many such crystals, are missing. If p, d or f levels of Sb form a band edge, spin–orbit coupling mixes them, which can brighten a weak or forbidden transition, though not one that parity forbids. r²SCAN misplaces the f levels of Eu, so the transitions from or to them are unreliable.", "The order of its spins splits polarisations that the given structure makes alike, so the spread of the onsets is unsure, and the birefringence may owe something to that order.", "The remaining notes are on the crystal's structure and ground state.", "Going by its formulas, the lowest mixture of competing phases holds more trivalent Eu than the crystal does. r²SCAN binds that ion too weakly, and so puts the crystal too low against that mixture.", "The magnetic order is undecided, since the lowest states are too close to rank with confidence."], "on_the_method": {"known_error": "Our tests don't cover a spectrum that fails its checks."}}, "run_times": {"this_property": ["HSE06 single point with band energies, 2 runs (16 atoms, 32 k-points, spin-polarised): 70 s (bands at 2 k-points) and 89 s (bands at 4 k-points) on 16 vCPUs (AMD EPYC).", "PBEsol+U single point, 2 runs (16 atoms, 8 k-points, spin-polarised): 10 to 13 s each on 4 vCPUs (AMD EPYC).", "PBEsol+U search for the lowest filling of the orbitals (16 atoms, 8 k-points, spin-polarised, light settings): 30 s on 4 vCPUs (AMD EPYC).", "HSE06 single point with band energies (16 atoms, 32 k-points, bands at 2 k-points, spin-polarised): 6.8 min on 16 vCPUs (AMD EPYC).", "r²SCAN single point with independent-particle optics, 2 runs (16 atoms, 256 k-points, spin-polarised): 85 s (1 k-point for the optics, 68 empty bands) and 22 min (113 empty bands) on 16 vCPUs (AMD EPYC).", "Together these used 8.8 vCPU-hours."]}}